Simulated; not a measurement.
{"formula": "GaTeSe2", "space_group": "P1", "property": "Bader charges", "method": {"name": "r²SCAN+rVV10, with Bader's analysis of the density", "program": "our DFT code", "known_error": "In our tests on over 100 crystals, our DFT code's and VASP's mean charges of an element differed by 0.01 e in the median, and by about 0.3 e at most, in perchlorates, where our DFT code's match a calculation with all the electrons."}, "notes": ["Sites are numbered by element in the order of the structure's list, and are given only where an element's atoms differ by 0.05 e or more.", "A Bader charge is not an oxidation state: in a salt it's usually smaller, and in an alloy it also counts how the atoms share the space.", "Our own script averages the atoms' charges, and gives any maximum of the density on a bond between two like atoms of a non-metal or metalloid to those atoms.", "The values leave out spin–orbit coupling.", "The remaining notes are on the crystal's structure and ground state.", "Without spin–orbit coupling, a narrow gap in r²SCAN+rVV10 of a compound of Sb, Te, Hg or Tl can be too wide as well as too narrow."], "structure": {"cell": {"a": 6.23, "b": 6.172, "c": 7.225, "alpha": 101.17, "beta": 101.46, "gamma": 112.98}, "sites": [["Ga", "1a", 0, 0, 0], ["Ga", "1a", 0.3774, 0.6362, -0.0044], ["Te", "1a", 0.3549, 0.5972, 0.6165], ["Te", "1a", 0.9813, 0.8119, 0.4283], ["Se", "1a", -0.0011, 0.6199, 0.0367], ["Se", "1a", 0.4039, 0.2925, 0.079], ["Se", "1a", 0.7408, 1.0102, 0.2138], ["Se", "1a", 0.7586, 0.9864, 0.6854]], "relaxed_in": "r²SCAN+rVV10", "starting_structure": "a calculated one from the Alexandria database"}, "values": {"mean_charges_e": {"Ga": 1.0, "Te": 0.18, "Se": -0.59}, "charges_of_unlike_sites_e": {"Ga1": 1.05, "Ga2": 0.95, "Te1": -0.01, "Te2": 0.38, "Se1": -0.67, "Se2": -0.72, "Se3": -0.56, "Se4": -0.42}, "mean_basin_volumes_Å3": {"Ga": 14.6, "Te": 39.1, "Se": 32.3}}, "ground_state": {"method": "r²SCAN+rVV10", "program": "our DFT code", "energy_above_hull_meV_per_atom": 109, "magnetic_order": "none"}, "run_times": {"this_property": ["Our DFT code, r²SCAN+rVV10 single point with Bader charges (8 atoms, 180 k-points): 35 s on 16 vCPUs (Intel Xeon)."]}}